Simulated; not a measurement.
{"formula": "ZrTaCo", "space_group": "Fddd", "property": "orbital make-up of the electronic states", "method": {"name": "r²SCAN, with Löwdin's projections of the states", "program": "our DFT code", "known_error": "In our tests on 61 crystals, our DFT code and VASP agreed within 0.05 eV on a centre and 1 point on a share nine times in ten, but another choice of orbitals often changes a share by 10 to 60% of itself, and typically moves a centre by 0.1 eV, or by 0.3 for an early metal's d and 0.7 for a metal's p."}, "notes": ["Our DFT code projects the states on free atoms' orbitals, made orthogonal by Löwdin's method, and our own script averages over energy, so counts and shares are approximate.", "A shell's centre is the mean energy of the middle 80% of its filled states, over all its element's atoms, and its marks are the means around their 10% and 90% points. Its count includes its share of the bonds, so a formally empty shell has one too.", "Energies are from the Fermi level, and states are counted down to −12 eV, or −17 for Zr 4d and Ta 5d. A shell may have gaps between its marks, so its centre is a mean and needn't be a level. Weight in a distant band can pull a mark far out, and the centre too.", "Densities of states are of both spins, and are converged to about 5%, except beside narrow peaks and in dips. Those at the Fermi level are averaged over about 0.1 eV, so beside a steep edge they take in its tail.", "The rest of the states lies in shells that aren't named, such as most elements' outer s, or in no orbital, as between the atoms. Most metals' empty p shells aren't projected on, so their neighbours' counts and shares take in part of that weight.", "These states are calculated without spin–orbit coupling, which would split Ta 5d.", "The remaining notes are on the crystal's structure and ground state.", "r²SCAN puts the magnetic metals Cr, Fe and Co too low in energy beside many of their compounds, so one that has been made can seem unstable, most of all where that element is among its competing phases."], "values": {"filled_shells": {"Zr 4d": {"electrons_per_atom": 3.2, "centre_eV": -2.03, "lower_mark_eV": -4.1, "upper_mark_eV": -0.4}, "Ta 5d": {"electrons_per_atom": 4.0, "centre_eV": -1.96, "lower_mark_eV": -3.8, "upper_mark_eV": -0.4}, "Co 3d": {"electrons_per_atom": 7.9, "centre_eV": -2.03, "lower_mark_eV": -3.3, "upper_mark_eV": -0.8}}, "states_at_the_fermi_level_per_eV_per_atom": 0.75, "mean_states_per_eV_per_atom_in_ranges_from_the_fermi_level": {"−1.5 to 0 eV": 1.32, "−0.3 to 0 eV": 0.9, "0 to 0.3 eV": 0.97, "0 to 1.5 eV": 0.94}, "shares_at_the_fermi_level_percent": {"Zr 4d": 34, "Ta 5d": 30, "Co 3d": 25, "the rest": 12}, "states_at_the_fermi_level_per_eV_per_atom_of_its_element": {"Zr 4d": 0.77, "Ta 5d": 0.67, "Co 3d": 0.56}}, "structure": {"origin_choice": 2, "cell": {"a": 5.158, "b": 8.931, "c": 17.251}, "sites": [["Zr", "16g", 0.125, 0.125, 0.0419], ["Ta", "16f", 0.125, 0.4559, 0.125], ["Co", "16g", 0.125, 0.125, 0.5021]], "relaxed_in": "r²SCAN", "starting_structure": "a calculated one from the Alexandria database"}, "ground_state": {"method": "r²SCAN", "program": "our DFT code", "energy_above_hull_meV_per_atom": 86, "magnetic_order": "none"}, "notes_on_the_results": {"notes": ["Within 1.5 eV of the Fermi level the density of states, per eV and atom and averaged over about 0.1 eV, is highest (1.66) at −1.40 eV. It stays above half of that from −2.98 to −0.12 eV, which reaches beyond those 1.5 eV. Within 1.5 eV of the Fermi level it is lowest (0.72) at −0.05 eV.", "The remaining notes are on the crystal's structure and ground state.", "Another structure of this formula, one from OQMD in space group Fmmm, lies 14 meV per atom below the crystal."]}, "run_times": {"this_property": ["Our DFT code, r²SCAN single point with density of states (12 atoms, 8×8×8 k-mesh, 15×15×15 k-mesh for the density of states): 96 s on 16 vCPUs (Intel Xeon)."]}}